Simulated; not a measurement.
{"formula": "Ta2VRu3", "space_group": "Cmmm", "property": "orbital make-up of the electronic states", "method": {"name": "r²SCAN, with Löwdin's projections of the states", "program": "our DFT code", "known_error": "In our tests on 61 crystals, our DFT code and VASP agreed within 0.05 eV on a centre and 1 point on a share nine times in ten, but another choice of orbitals often changes a share by 10 to 60% of itself, and typically moves a centre by 0.1 eV, or by 0.3 for an early metal's d and 0.7 for a metal's p."}, "notes": ["Our DFT code projects the states on free atoms' orbitals, made orthogonal by Löwdin's method, and our own script averages over energy, so counts and shares are approximate.", "A shell's centre is the mean energy of the middle 80% of its filled states, over all its element's atoms, and its marks are the means around their 10% and 90% points. Its count includes its share of the bonds, so a formally empty shell has one too.", "Energies are from the Fermi level, and states are counted down to −12 eV, or −17 for Ta 5d and V 3d. A shell may have gaps between its marks, so its centre is a mean and needn't be a level. Weight in a distant band can pull a mark far out, and the centre too.", "Densities of states are of both spins, and are converged to about 5%, except beside narrow peaks and in dips. Those at the Fermi level are averaged over about 0.1 eV, so beside a steep edge they take in its tail.", "The rest of the states lies in shells that aren't named, such as most elements' outer s, or in no orbital, as between the atoms. Most metals' empty p shells aren't projected on, so their neighbours' counts and shares take in part of that weight.", "These states are calculated without spin–orbit coupling, which would split Ta 5d.", "The remaining notes are on the crystal's structure and ground state.", "r²SCAN can give a metal moments that are too large, or that the real one lacks, and can choose the wrong order."], "caution": "The crystal's structure or ground state is in some doubt; see the notes after the results.", "values": {"filled_shells": {"Ta 5d": {"electrons_per_atom": 3.8, "centre_eV": -3.22, "lower_mark_eV": -5.4, "upper_mark_eV": -0.5}, "V 3d": {"electrons_per_atom": 3.7, "centre_eV": -2.92, "lower_mark_eV": -5.0, "upper_mark_eV": -0.6}, "Ru 4d": {"electrons_per_atom": 7.3, "centre_eV": -3.39, "lower_mark_eV": -5.2, "upper_mark_eV": -1.4}}, "states_at_the_fermi_level_per_eV_per_atom": 0.89, "mean_states_per_eV_per_atom_in_ranges_from_the_fermi_level": {"−1.5 to 0 eV": 0.55, "−0.3 to 0 eV": 0.84, "0 to 0.3 eV": 1.15, "0 to 1.5 eV": 1.35}, "shares_at_the_fermi_level_percent": {"Ru 4d": 35, "Ta 5d": 31, "V 3d": 26, "the rest": 8}, "states_at_the_fermi_level_per_eV_per_atom_of_its_element": {"Ta 5d": 0.81, "V 3d": 1.41, "Ru 4d": 0.62}}, "structure": {"cell": {"a": 4.405, "b": 13.69, "c": 2.986}, "sites": [["Ta", "4i", 0, 0.3299, 0], ["V", "2a", 0, 0, 0], ["Ru", "2c", 0.5, 0, 0.5], ["Ru", "4j", 0, 0.1496, 0.5]], "relaxed_in": "r²SCAN", "starting_structure": "a calculated one from the Alexandria database"}, "ground_state": {"method": "r²SCAN", "program": "our DFT code", "energy_above_hull_meV_per_atom": 99, "magnetic_order": "antiferromagnetic", "kind_of_order_is_decided_in_this_method": false}, "notes_on_the_results": {"notes": ["Within 1.5 eV of the Fermi level the density of states, per eV and atom and averaged over about 0.1 eV, is highest (1.50) at +0.60 eV. Within 1.5 eV of the Fermi level it is lowest (0.36) at −1.05 eV.", "The remaining notes are on the crystal's structure and ground state.", "The magnetic order is undecided, since the lowest states are too close to rank with confidence."]}, "run_times": {"this_property": ["Our DFT code, r²SCAN single point with density of states (12 atoms, 288 k-points, 1,650-point k-mesh for the density of states, spin-polarised): 1.7 min on 16 vCPUs (Intel Xeon)."]}}